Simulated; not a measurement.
{"formula": "GaCrTi3Se8", "space_group": "R3m", "property": "electric field gradients and quadrupole couplings", "method": {"name": "r²SCAN", "program": "dft", "known_error": "In our tests on 74 crystals, none a known magnet or with a U, 83 quadrupole couplings lay typically 10% from the measured ones, but small ones can be far off, and in four salts with nearly degenerate d orbitals Fe's Mössbauer splittings were mostly 1.6 to 3 times too large."}, "notes": ["The gradients are for atoms at rest. Vzz is the tensor's principal value of largest size. A coupling is the size of eQVzz/h, for the isotope's tabulated quadrupole moment Q (Stone, IAEA, INDC(NDS)-0833, 2021). A site's number counts its element's sites in the structure's order.", "The remaining notes are on the crystal's structure and ground state.", "r²SCAN can choose the wrong magnetic order, or give one to a crystal that really has none."], "caution": "The crystal's structure or ground state is in some doubt; see the notes after the results.", "values": {"sites": {"Ga": {"Vzz_1e21_V_per_m2": 1.94, "asymmetry": 0.68, "Vzz_axis": "towards a neighbouring Se", "isotope": "69Ga", "quadrupole_coupling_size_MHz": 8.02, "highest_NQR_line_MHz": 4.31}, "Cr": {"Vzz_1e21_V_per_m2": 0.9, "asymmetry": 0.34, "isotope": "53Cr", "quadrupole_coupling_size_MHz": 3.27, "highest_NQR_line_MHz": 1.66}, "Ti": {"Vzz_1e21_V_per_m2": 3.53, "asymmetry": 0.45, "isotope": "49Ti", "quadrupole_coupling_size_MHz": 21.1, "highest_NQR_line_MHz": 4.42}, "Se1": {"Vzz_1e21_V_per_m2": 18.7, "asymmetry": 0.01}, "Se2": {"Vzz_1e21_V_per_m2": -3.47, "asymmetry": 0.25}, "Se3": {"Vzz_1e21_V_per_m2": 12.0, "asymmetry": 0.18}, "Se4": {"Vzz_1e21_V_per_m2": 17.9, "asymmetry": 0.42}}}, "structure": {"cell": {"a": 7.391, "c": 18.19}, "sites": [["Ga", "3a", 0, 0, 0], ["Cr", "3a", 0, 0, 0.3777], ["Ti", "9b", 0.1879, 0.8121, 0.1995], ["Se", "3a", 0, 0, 0.1321], ["Se", "3a", 0, 0, 0.6242], ["Se", "9b", 0.1671, 0.8329, 0.453], ["Se", "9b", 0.1787, 0.8213, 0.9528]], "relaxed_in": "r²SCAN", "starting_structure": "a guess, made by putting other elements into another crystal's structure, and relaxing or resizing it with learned potentials"}, "ground_state": {"method": "r²SCAN", "program": "dft", "energy_above_hull_meV_per_atom": 1, "magnetic_order": "antiferromagnetic"}, "notes_on_the_results": {"notes": ["By Löwdin's projections, Ga's p orbital along the axis of Vzz holds 0.54 electrons, and the two across it 0.56 each on average. These counts move charge from anions to cations, so they compare only between sites with like neighbours, and to about 0.03 electron. In our tests an imbalance of under 0.2 electron followed the gradient poorly.", "The gradients are those of the magnetic state, whose order, uneven filling of the orbitals or slight distortion can give a site a gradient or an asymmetry that the structure's symmetry forbids. Where it makes a site's atoms differ, the largest is given. Vzz runs from +2.09 to +3.53 at Ti, from +10.2 to +12.0 at Se3 and from +16.1 to +17.9 at Se4. An NQR line leaves out the hyperfine field of that order, which would split it.", "The remaining notes are on the crystal's structure and ground state.", "In its magnetic order, a distortion shifts atoms by up to 0.06 Å, which is averaged out in the structure that is given.", "Calculated moments can open a gap as narrow as this crystal's in one that is really a metal, as r²SCAN's do in TaSe₂, though a real gap may also be wider."]}, "run_times": {"this_property": ["r²SCAN single point with electric field gradients (26 atoms, 72 k-points, spin-polarised): 2.3 min on 16 vCPUs (AMD EPYC).", "r²SCAN single point (26 atoms, 72 k-points, spin-polarised): 2.5 min on 16 vCPUs (AMD EPYC).", "Together these used 77 vCPU-minutes."]}}